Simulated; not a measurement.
{"formula": "BiGeSbO6", "space_group": "P-31c", "property": "Bader charges", "method": {"name": "r²SCAN, with Bader's analysis of the density", "program": "our DFT code", "known_error": "In our tests on over 100 crystals, our DFT code's and VASP's mean charges of an element differed by 0.01 e in the median, and by about 0.3 e at most, in perchlorates, where our DFT code's match a calculation with all the electrons."}, "notes": ["A Bader charge is not an oxidation state: in a salt it's usually smaller, and in an alloy it also counts how the atoms share the space.", "Our own script averages the atoms' charges, and gives any maximum of the density on a bond between two like atoms of a non-metal or metalloid to those atoms.", "The values leave out spin–orbit coupling.", "The remaining notes are on the crystal's structure and ground state.", "With spin–orbit coupling a gap in r²SCAN is usually too narrow, so it needn't be nearer the real one than the gap without."], "structure": {"cell": {"a": 5.139, "c": 10.026}, "sites": [["Bi", "2b", 0, 0, 0], ["Ge", "2c", "1/3", "2/3", 0.25], ["Sb", "2d", "2/3", "1/3", 0.25], ["O", "12i", 0.0121, 0.378, 0.1433]], "relaxed_in": "r²SCAN", "starting_structure": "a calculated one from the Alexandria database"}, "values": {"mean_charges_e": {"Bi": 2.12, "Ge": 2.53, "Sb": 3.06, "O": -1.28}, "mean_basin_volumes_Å3": {"Bi": 17.9, "Ge": 6.1, "Sb": 9.0, "O": 13.6}}, "ground_state": {"method": "r²SCAN", "program": "our DFT code", "energy_above_hull_meV_per_atom": 3, "magnetic_order": "none"}, "notes_on_the_results": {"notes": ["The remaining notes are on the crystal's structure and ground state.", "Without spin–orbit coupling, a wide gap in r²SCAN of an oxide of Bi is typically within about 10% of the measured edge of absorption."]}, "run_times": {"this_property": ["Our DFT code, r²SCAN single point with Bader charges (18 atoms, 256 k-points): 24 s on 4 vCPUs (AMD EPYC)."]}}